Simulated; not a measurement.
{"material": "amorphous Hf₂La₂O₇ on Si", "family": "amorphous insulators on silicon, germanium and other cubic channels", "design": {"channel": "Si", "host": "Hf", "guest": "La", "share": 0.5, "nitrogen": 0}, "what": "one periodic stack of amorphous Hf₂La₂O₇ and Si(001), with two interfaces", "formula": "Hf20La20O86Si88", "method": "A stack is periodic, with two abrupt interfaces on Si(001), and has no native oxide, interlayer, hydrogen or fixed charge. The insulator has just enough extra anions to take the electrons of the faces' cut bonds. The insulator was melted and quenched between the faces by the learned potential PET-MAD, with every mass set to 25 u, under restraints that keep the channel whole, its back bonds free of anions, the anions apart and the film unpolarised. Then r²SCAN relaxed it for up to about eight steps at one k-point, with the channel's inner planes held, and lined up the two sides by the potentials at their atoms. The insulator's edges are medians over 6 cells of the glass alone, which PET-MAD quenched and r²SCAN relaxed. They are from PBE0 with 1/ε∞ of exact exchange, in one snapshot of PET-MAD's zero-point and 300 K vibrations. The channel's edges are HSE06's at r²SCAN's lattice, with the valence edge raised as spin–orbit coupling raises r²SCAN's. The code is our DFT code, but for the channel's lattice and spin–orbit shift and the glass's ε∞, which are VASP's.", "check_against_measurements": {"summary": "This method failed its check, against internal photoemission from one group on 12 channels and photoemission from seven groups on silicon. Between channels, a change in the insulator's conduction edge over the channel's valence edge was 0.68 eV off (root mean square), where 0.5 was allowed and predicting no change gives 0.70. A change of insulator was 0.69 eV off for electrons, against 0.64, and 0.87 for holes, against 0.92. Without silica, both were about twice as far off as predicting no change. Against internal photoemission, the conduction edges of insulators other than silica lay 0.5 eV too low on silicon, on average, and 0.5 eV too high on germanium. Barriers for holes were 0.7 eV too high on average, and Al₂O₃'s and HfO₂'s on silicon 0.9 to 2.3 eV too high. Nine of the alloy channels weren't compared, SiGe among them. The channel's gap, which the barrier for electrons subtracts, is unchecked, as are the density, the permittivity and the bonds.", "properties": {}}, "caveats": ["The potential feels no long-range field, and it sets where the ions near the interface end up, and so the interface's dipole. Melting eight pairs again in r²SCAN moved their mean barriers by up to 0.7 eV, and the standard errors leave that out.", "A stack has a gap if r²SCAN gives it over 0.3 eV at its one k-point. The others are averaged in, and the mean is unsound if they are the majority.", "By our own rule, a cell is partly crystallised if its cations' strongest Bragg peak is over half a perfect crystal's. Glassy ones have 0.15 to 0.4 of it, and some lie between.", "The hybrid's gaps of these glasses can miss those of real films by about 2 eV either way. Silica's is 9.9 eV against a measured 8.9 (Afanas'ev and Stesmans, 2000)."], "against_photoemission": "This very pair wasn't compared. In the check's Al₂Hf₂O₇ on Si, the insulator's conduction edge over the channel's valence edge is 0.76 eV below one group's measured value, and the barrier for holes is 1.77 eV above one group's measured value. In the check's AlLaO₃ on Si, the insulator's conduction edge over the channel's valence edge is within 0.1 eV of one group's measured value, and the barrier for holes is 0.36 eV above what follows from that group's gap of the insulator. In the check's HfO₂ on Si, the insulator's conduction edge over the channel's valence edge is 0.65 eV below the median of 3 series of measurements (whose values span 0.1 eV), and the barrier for holes is 1.12 eV above the median of 6 series of measurements (whose values span 0.6 eV). In the check's Hf₀.₇Si₀.₃O₂ on Si, the insulator's conduction edge over the channel's valence edge is 0.37 eV below the median of 2 series of measurements (whose values span 0.5 eV), and the barrier for holes is 1.20 eV above the median of 2 series of measurements (whose values span 0.6 eV). In the check's Hf₀.₉Si₀.₁O₂ on Si, the insulator's conduction edge over the channel's valence edge is 0.25 eV below one group's measured value, and the barrier for holes is 0.63 eV above one group's measured value. In the check's LaLuO₃ on Si, the insulator's conduction edge over the channel's valence edge is 0.12 eV below one group's measured value, and the barrier for holes is 0.21 eV above what follows from that group's gap of the insulator. In the check's LaScO₃ on Si, the insulator's conduction edge over the channel's valence edge is 0.18 eV below one group's measured value, and the barrier for holes is within 0.1 eV of what follows from that group's gap of the insulator. This design may miss by another amount.", "this_stack": {"electron_barrier_ev": 1.866, "hole_barrier_ev": 2.785, "r2scan_gap_at_one_k_point_ev": 0.037}, "mean_of_all_stacks": {"electron_barrier_ev": 1.692, "hole_barrier_ev": 2.958, "percent_with_a_gap": 90.0}, "partly_crystallised": false, "strongest_bragg_peak_of_the_cations": 0.429, "mean_atom_of_the_channel_faces": {"bonds_to_insulator_anions": 1.938, "bonds_to_insulator_cations": 0.0, "bonds_along_the_face": 0.125, "share_with_under_four_bonds": 0.0}, "largest_force_left_ev_angstrom": 0.173, "quench_ps": 13.8, "structure_from_learned_potential": {"lattice_angstrom": [[10.88, 0.0, 0.0], [0.0, 10.88, 0.0], [0.0, 0.0, 31.273]], "sites_fractional": [["Si", 0.9865, 0.9846, 0.4335], ["Si", 0.2735, 0.2868, 0.4402], ["Si", 0.9737, 0.4804, 0.4424], ["Si", 0.2734, 0.7753, 0.4345], ["Si", 0.4864, 0.9844, 0.4319], ["Si", 0.765, 0.2654, 0.4427], ["Si", 0.4865, 0.489, 0.4382], ["Si", 0.7792, 0.7802, 0.4468], ["Si", 0.1216, 0.3801, 0.3963], ["Si", 0.3721, 0.1338, 0.3949], ["Si", 0.1251, 0.8743, 0.3913], ["Si", 0.3782, 0.6268, 0.3925], ["Si", 0.626, 0.3739, 0.3957], ["Si", 0.8719, 0.128, 0.3943], ["Si", 0.6331, 0.8712, 0.3942], ["Si", 0.8719, 0.6277, 0.3985], ["Si", 0.0015, 0.2511, 0.3502], ["Si", 0.2506, 0.0045, 0.3492], ["Si", 0.9982, 0.7454, 0.3499], ["Si", 0.2475, 0.5019, 0.3498], ["Si", 0.502, 0.2512, 0.3497], ["Si", 0.7501, 0.0021, 0.3493], ["Si", 0.505, 0.7497, 0.3488], ["Si", 0.7491, 0.5029, 0.3511], ["Si", 0.125, 0.125, 0.3044], ["Si", 0.375, 0.375, 0.3044], ["Si", 0.125, 0.625, 0.3044], ["Si", 0.375, 0.875, 0.3044], ["Si", 0.625, 0.125, 0.3044], ["Si", 0.875, 0.375, 0.3044], ["Si", 0.625, 0.625, 0.3044], ["Si", 0.875, 0.875, 0.3044], ["Si", 0.0, 0.0, 0.2609], ["Si", 0.25, 0.25, 0.2609], ["Si", 0.0, 0.5, 0.2609], ["Si", 0.25, 0.75, 0.2609], ["Si", 0.5, 0.0, 0.2609], ["Si", 0.75, 0.25, 0.2609], ["Si", 0.5, 0.5, 0.2609], ["Si", 0.75, 0.75, 0.2609], ["Si", 0.125, 0.375, 0.2174], ["Si", 0.375, 0.125, 0.2174], ["Si", 0.125, 0.875, 0.2174], ["Si", 0.375, 0.625, 0.2174], ["Si", 0.625, 0.375, 0.2174], ["Si", 0.875, 0.125, 0.2174], ["Si", 0.625, 0.875, 0.2174], ["Si", 0.875, 0.625, 0.2174], ["Si", 0.0, 0.25, 0.1739], ["Si", 0.25, 0.0, 0.1739], ["Si", 0.0, 0.75, 0.1739], ["Si", 0.25, 0.5, 0.1739], ["Si", 0.5, 0.25, 0.1739], ["Si", 0.75, 0.0, 0.1739], ["Si", 0.5, 0.75, 0.1739], ["Si", 0.75, 0.5, 0.1739], ["Si", 0.125, 0.125, 0.1305], ["Si", 0.375, 0.375, 0.1305], ["Si", 0.125, 0.625, 0.1305], ["Si", 0.375, 0.875, 0.1305], ["Si", 0.625, 0.125, 0.1305], ["Si", 0.875, 0.375, 0.1305], ["Si", 0.625, 0.625, 0.1305], ["Si", 0.875, 0.875, 0.1305], ["Si", 0.9995, 0.999, 0.087], ["Si", 0.2523, 0.2517, 0.0869], ["Si", 0.9961, 0.4989, 0.0846], ["Si", 0.2536, 0.7496, 0.087], ["Si", 0.4998, 0.9944, 0.0878], ["Si", 0.7552, 0.2513, 0.0877], ["Si", 0.4958, 0.5013, 0.086], ["Si", 0.7474, 0.75, 0.085], ["Si", 0.1279, 0.3727, 0.0421], ["Si", 0.3794, 0.1238, 0.0451], ["Si", 0.1278, 0.8744, 0.0445], ["Si", 0.3795, 0.6344, 0.041], ["Si", 0.6233, 0.3699, 0.0453], ["Si", 0.8783, 0.1263, 0.0433], ["Si", 0.6114, 0.866, 0.0418], ["Si", 0.8661, 0.6215, 0.0387], ["Si", 0.0285, 0.2245, 0.9968], ["Si", 0.2416, 0.015, 0.0018], ["Si", 0.0163, 0.7381, 0.0001], ["Si", 0.2282, 0.5277, 0.0004], ["Si", 0.5511, 0.197, 0.0069], ["Si", 0.7096, 0.0332, 0.0082], ["Si", 0.5144, 0.7271, 0.9791], ["Si", 0.713, 0.5057, 0.9958], ["La", 0.7417, 0.4811, 0.5277], ["O", 0.1387, 0.8215, 0.7759], ["O", 0.9038, 0.7259, 0.7658], ["O", 0.805, 0.4034, 0.5919], ["La", 0.4836, 0.7526, 0.5089], ["O", 0.0854, 0.9733, 0.6257], ["O", 0.5944, 0.9862, 0.7211], ["O", 0.7198, 0.146, 0.8346], ["O", 0.7187, 0.2208, 0.7423], ["O", 0.5962, 0.3291, 0.88], ["O", 0.4585, 0.4712, 0.7864], ["Hf", 0.0541, 0.1549, 0.638], ["O", 0.0798, 0.0176, 0.8098], ["O", 0.1649, 0.2346, 0.8473], ["La", 0.9545, 0.1893, 0.835], ["O", 0.3269, 0.6208, 0.83], ["Hf", 0.8774, 0.2833, 0.7205], ["O", 0.2191, 0.253, 0.487], ["Hf", 0.7794, 0.241, 0.6161], ["O", 0.5169, 0.5786, 0.8871], ["O", 0.0146, 0.5358, 0.4879], ["O", 0.4698, 0.2465, 0.7356], ["O", 0.1346, 0.567, 0.877], ["Hf", 0.3255, 0.5798, 0.9004], ["O", 0.6001, 0.626, 0.6647], ["Hf", 0.5095, 0.6372, 0.8186], ["O", 0.4883, 0.0003, 0.5599], ["O", 0.6318, 0.222, 0.5768], ["O", 0.8353, 0.8014, 0.6324], ["O", 0.6089, 0.7572, 0.5758], ["La", 0.7827, 0.8366, 0.9099], ["O", 0.5468, 0.5534, 0.4803], ["Hf", 0.3021, 0.2155, 0.7066], ["O", 0.6745, 0.5357, 0.8238], ["La", 0.3965, 0.8585, 0.7202], ["La", 0.1756, 0.488, 0.6493], ["O", 0.3833, 0.8786, 0.4477], ["O", 0.2697, 0.3966, 0.7195], ["O", 0.3687, 0.6814, 0.5617], ["Hf", 0.5931, 0.1613, 0.6966], ["O", 0.7682, 0.9803, 0.5464], ["O", 0.9205, 0.0358, 0.8892], ["O", 0.4182, 0.8229, 0.6433], ["Hf", 0.4842, 0.6709, 0.6131], ["O", 0.8169, 0.4577, 0.7233], ["O", 0.0355, 0.8567, 0.699], ["La", 0.3494, 0.014, 0.6109], ["O", 0.7644, 0.8638, 0.8337], ["O", 0.6113, 0.6112, 0.9823], ["O", 0.532, 0.2241, 0.9567], ["Hf", 0.9247, 0.868, 0.8055], ["O", 0.0971, 0.5785, 0.7864], ["Hf", 0.6817, 0.4938, 0.8886], ["O", 0.2725, 0.4768, 0.9543], ["O", 0.1989, 0.2573, 0.6524], ["La", 0.3882, 0.2325, 0.9003], ["O", 0.1308, 0.1129, 0.9841], ["La", 0.1018, 0.9436, 0.9083], ["La", 0.9965, 0.0208, 0.5402], ["Hf", 0.2281, 0.288, 0.5486], ["O", 0.3894, 0.2698, 0.5725], ["O", 0.2482, 0.7242, 0.4823], ["O", 0.4149, 0.201, 0.8252], ["O", 0.81, 0.6269, 0.9034], ["La", 0.8743, 0.5218, 0.7917], ["O", 0.3022, 0.9563, 0.9594], ["La", 0.7951, 0.9225, 0.6983], ["O", 0.7335, 0.7446, 0.4958], ["O", 0.8876, 0.8842, 0.4558], ["O", 0.1606, 0.4387, 0.5735], ["O", 0.9846, 0.8192, 0.5642], ["Hf", 0.4216, 0.8837, 0.9048], ["O", 0.2589, 0.6614, 0.7113], ["Hf", 0.0956, 0.0081, 0.7395], ["O", 0.3356, 0.413, 0.874], ["La", 0.5839, 0.9806, 0.8153], ["O", 0.8629, 0.3788, 0.4568], ["O", 0.5414, 0.0273, 0.8905], ["O", 0.8358, 0.62, 0.5697], ["O", 0.755, 0.01, 0.9595], ["O", 0.7523, 0.1052, 0.6638], ["O", 0.0545, 0.0489, 0.4729], ["Hf", 0.267, 0.0867, 0.8173], ["O", 0.8567, 0.3945, 0.8668], ["Hf", 0.1627, 0.7073, 0.8331], ["O", 0.9793, 0.289, 0.9543], ["O", 0.2943, 0.0205, 0.878], ["Hf", 0.5085, 0.361, 0.6084], ["O", 0.0011, 0.6237, 0.6768], ["O", 0.5536, 0.0185, 0.4765], ["O", 0.9752, 0.8069, 0.9566], ["Hf", 0.0863, 0.6925, 0.731], ["O", 0.2581, 0.7797, 0.8862], ["O", 0.2038, 0.1692, 0.7601], ["La", 0.4539, 0.5283, 0.715], ["O", 0.5735, 0.8307, 0.9466], ["O", 0.963, 0.3218, 0.7746], ["Hf", 0.0265, 0.799, 0.6324], ["Hf", 0.6258, 0.0854, 0.5307], ["O", 0.7497, 0.4342, 0.952], ["O", 0.3972, 0.4903, 0.639], ["La", 0.2468, 0.4034, 0.8048], ["La", 0.7948, 0.5498, 0.6478], ["O", 0.0028, 0.1249, 0.7008], ["O", 0.923, 0.1555, 0.5915], ["O", 0.5127, 0.7118, 0.7605], ["O", 0.1105, 0.6215, 0.9874], ["O", 0.5029, 0.806, 0.8527], ["La", 0.9761, 0.4875, 0.9195], ["O", 0.3922, 0.7052, 0.9488], ["O", 0.2496, 0.019, 0.7], ["O", 0.6346, 0.3254, 0.657], ["O", 0.1625, 0.1403, 0.5755], ["O", 0.0128, 0.7959, 0.8576], ["La", 0.5925, 0.3052, 0.8021], ["La", 0.1378, 0.6393, 0.5391], ["O", 0.1499, 0.6809, 0.6127], ["O", 0.3759, 0.967, 0.7863], ["O", 0.7136, 0.2215, 0.4895], ["O", 0.9284, 0.3097, 0.6577], ["O", 0.899, 0.9915, 0.7587], ["La", 0.7166, 0.1701, 0.9087], ["Hf", 0.7872, 0.7917, 0.5645], ["O", 0.5739, 0.5027, 0.5793], ["O", 0.3805, 0.3887, 0.4532], ["O", 0.4375, 0.1546, 0.659]]}, "structure_after_r2scan": {"lattice_angstrom": [[10.88, 0.0, 0.0], [0.0, 10.88, 0.0], [0.0, 0.0, 31.273]], "sites_fractional": [["Si", 0.9859, 0.9849, 0.4312], ["Si", 0.2745, 0.2884, 0.4379], ["Si", 0.9733, 0.4815, 0.44], ["Si", 0.2749, 0.7765, 0.4333], ["Si", 0.4892, 0.9851, 0.4297], ["Si", 0.7638, 0.2672, 0.4404], ["Si", 0.4878, 0.4926, 0.4365], ["Si", 0.7783, 0.7781, 0.444], ["Si", 0.1215, 0.3803, 0.3947], ["Si", 0.3729, 0.1346, 0.3939], ["Si", 0.1262, 0.8747, 0.39], ["Si", 0.3772, 0.6279, 0.391], ["Si", 0.6258, 0.3757, 0.3939], ["Si", 0.8709, 0.1292, 0.3929], ["Si", 0.6333, 0.8705, 0.3922], ["Si", 0.8717, 0.6276, 0.3962], ["Si", 0.0012, 0.2511, 0.3495], ["Si", 0.2516, 0.0047, 0.3487], ["Si", 0.9988, 0.7461, 0.3491], ["Si", 0.2478, 0.5019, 0.349], ["Si", 0.5021, 0.2518, 0.349], ["Si", 0.7506, 0.0019, 0.3484], ["Si", 0.5044, 0.7499, 0.3479], ["Si", 0.7497, 0.5025, 0.3499], ["Si", 0.125, 0.125, 0.3044], ["Si", 0.375, 0.375, 0.3044], ["Si", 0.125, 0.625, 0.3044], ["Si", 0.375, 0.875, 0.3044], ["Si", 0.625, 0.125, 0.3044], ["Si", 0.875, 0.375, 0.3044], ["Si", 0.625, 0.625, 0.3044], ["Si", 0.875, 0.875, 0.3044], ["Si", 0.0, 0.0, 0.2609], ["Si", 0.25, 0.25, 0.2609], ["Si", 0.0, 0.5, 0.2609], ["Si", 0.25, 0.75, 0.2609], ["Si", 0.5, 0.0, 0.2609], ["Si", 0.75, 0.25, 0.2609], ["Si", 0.5, 0.5, 0.2609], ["Si", 0.75, 0.75, 0.2609], ["Si", 0.125, 0.375, 0.2174], ["Si", 0.375, 0.125, 0.2174], ["Si", 0.125, 0.875, 0.2174], ["Si", 0.375, 0.625, 0.2174], ["Si", 0.625, 0.375, 0.2174], ["Si", 0.875, 0.125, 0.2174], ["Si", 0.625, 0.875, 0.2174], ["Si", 0.875, 0.625, 0.2174], ["Si", 0.0, 0.25, 0.1739], ["Si", 0.25, 0.0, 0.1739], ["Si", 0.0, 0.75, 0.1739], ["Si", 0.25, 0.5, 0.1739], ["Si", 0.5, 0.25, 0.1739], ["Si", 0.75, 0.0, 0.1739], ["Si", 0.5, 0.75, 0.1739], ["Si", 0.75, 0.5, 0.1739], ["Si", 0.125, 0.125, 0.1305], ["Si", 0.375, 0.375, 0.1305], ["Si", 0.125, 0.625, 0.1305], ["Si", 0.375, 0.875, 0.1305], ["Si", 0.625, 0.125, 0.1305], ["Si", 0.875, 0.375, 0.1305], ["Si", 0.625, 0.625, 0.1305], ["Si", 0.875, 0.875, 0.1305], ["Si", 0.0007, 0.9986, 0.0862], ["Si", 0.2519, 0.2524, 0.0864], ["Si", 0.9974, 0.4984, 0.0841], ["Si", 0.2518, 0.752, 0.0871], ["Si", 0.4982, 0.9934, 0.0867], ["Si", 0.7568, 0.2509, 0.087], ["Si", 0.5001, 0.4983, 0.0862], ["Si", 0.7469, 0.7478, 0.0839], ["Si", 0.127, 0.3717, 0.0406], ["Si", 0.3801, 0.1263, 0.0443], ["Si", 0.1298, 0.8761, 0.0425], ["Si", 0.3718, 0.6246, 0.0444], ["Si", 0.6255, 0.3694, 0.0438], ["Si", 0.8786, 0.1245, 0.042], ["Si", 0.6087, 0.8623, 0.0397], ["Si", 0.869, 0.6213, 0.0378], ["Si", 0.0277, 0.2234, 0.9943], ["Si", 0.2449, 0.0185, 0.0002], ["Si", 0.0186, 0.7379, 0.9988], ["Si", 0.2283, 0.5268, 0.999], ["Si", 0.552, 0.1975, 0.0058], ["Si", 0.7095, 0.0331, 0.0065], ["Si", 0.5312, 0.736, 0.9761], ["Si", 0.7176, 0.5064, 0.9948], ["La", 0.7446, 0.4886, 0.5258], ["O", 0.1467, 0.8228, 0.7746], ["O", 0.9112, 0.7305, 0.7628], ["O", 0.8171, 0.3962, 0.5855], ["La", 0.4905, 0.7645, 0.51], ["O", 0.0975, 0.9762, 0.6221], ["O", 0.5926, 0.991, 0.7167], ["O", 0.7294, 0.1547, 0.8348], ["O", 0.727, 0.2235, 0.7403], ["O", 0.6008, 0.3368, 0.8788], ["O", 0.4651, 0.4751, 0.7856], ["Hf", 0.0663, 0.159, 0.6358], ["O", 0.0828, 0.0274, 0.8043], ["O", 0.1757, 0.2375, 0.8452], ["La", 0.9621, 0.1974, 0.837], ["O", 0.3324, 0.6257, 0.8279], ["Hf", 0.8873, 0.2844, 0.7195], ["O", 0.2201, 0.2558, 0.4847], ["Hf", 0.7899, 0.239, 0.6138], ["O", 0.5215, 0.5868, 0.8858], ["O", 0.0133, 0.5384, 0.4851], ["O", 0.481, 0.2609, 0.7308], ["O", 0.1386, 0.5666, 0.8749], ["Hf", 0.3317, 0.5828, 0.9004], ["O", 0.613, 0.6254, 0.6633], ["Hf", 0.5141, 0.6417, 0.8171], ["O", 0.4929, 0.9891, 0.5554], ["O", 0.6392, 0.2124, 0.5764], ["O", 0.8444, 0.8095, 0.6304], ["O", 0.6193, 0.7525, 0.5742], ["La", 0.7937, 0.8438, 0.9061], ["O", 0.5476, 0.5574, 0.478], ["Hf", 0.3132, 0.2243, 0.7035], ["O", 0.68, 0.5401, 0.8222], ["La", 0.3975, 0.8577, 0.7197], ["La", 0.1852, 0.4944, 0.6483], ["O", 0.3851, 0.88, 0.4443], ["O", 0.2756, 0.4027, 0.7165], ["O", 0.3797, 0.6815, 0.5606], ["Hf", 0.6051, 0.167, 0.694], ["O", 0.775, 0.9775, 0.5426], ["O", 0.9313, 0.0371, 0.8883], ["O", 0.4299, 0.8233, 0.6415], ["Hf", 0.4948, 0.6671, 0.612], ["O", 0.828, 0.4592, 0.7217], ["O", 0.0567, 0.8601, 0.696], ["La", 0.3613, 0.0113, 0.6111], ["O", 0.773, 0.8747, 0.8291], ["O", 0.6178, 0.6126, 0.9799], ["O", 0.5358, 0.2249, 0.9551], ["Hf", 0.9348, 0.8753, 0.8019], ["O", 0.1028, 0.5805, 0.7847], ["Hf", 0.6852, 0.5015, 0.8875], ["O", 0.2778, 0.4791, 0.9531], ["O", 0.2097, 0.2648, 0.6486], ["La", 0.3923, 0.233, 0.8983], ["O", 0.1328, 0.1137, 0.981], ["La", 0.1096, 0.9438, 0.9095], ["La", 0.0115, 0.0199, 0.5399], ["Hf", 0.2388, 0.2922, 0.5463], ["O", 0.4058, 0.2805, 0.564], ["O", 0.2492, 0.7285, 0.4812], ["O", 0.4248, 0.1992, 0.8226], ["O", 0.8162, 0.6322, 0.9002], ["La", 0.8822, 0.5246, 0.7908], ["O", 0.3097, 0.9646, 0.9572], ["La", 0.7867, 0.9108, 0.697], ["O", 0.736, 0.7415, 0.4927], ["O", 0.8863, 0.8825, 0.4501], ["O", 0.1693, 0.4422, 0.5706], ["O", 0.9941, 0.8188, 0.5616], ["Hf", 0.4277, 0.8869, 0.903], ["O", 0.2652, 0.6626, 0.7083], ["Hf", 0.1044, 0.0151, 0.7358], ["O", 0.3437, 0.4182, 0.8726], ["La", 0.5873, 0.9899, 0.8153], ["O", 0.8627, 0.3797, 0.4532], ["O", 0.5422, 0.0334, 0.8885], ["O", 0.8475, 0.6219, 0.5679], ["O", 0.7545, 0.0142, 0.9573], ["O", 0.7606, 0.101, 0.6618], ["O", 0.054, 0.0479, 0.4706], ["Hf", 0.2718, 0.0897, 0.8147], ["O", 0.8641, 0.3995, 0.8648], ["Hf", 0.1675, 0.7083, 0.8324], ["O", 0.9794, 0.2863, 0.9508], ["O", 0.2962, 0.0185, 0.8746], ["Hf", 0.5147, 0.3545, 0.6079], ["O", 0.0092, 0.628, 0.6745], ["O", 0.559, 0.0172, 0.4737], ["O", 0.9779, 0.8041, 0.9543], ["Hf", 0.0934, 0.6956, 0.7295], ["O", 0.2655, 0.7772, 0.886], ["O", 0.2185, 0.1733, 0.7568], ["La", 0.4641, 0.5278, 0.714], ["O", 0.5872, 0.8306, 0.9402], ["O", 0.9694, 0.3221, 0.7742], ["Hf", 0.0373, 0.8024, 0.6317], ["Hf", 0.6319, 0.0831, 0.529], ["O", 0.7536, 0.4369, 0.95], ["O", 0.4072, 0.4898, 0.6372], ["La", 0.2529, 0.4081, 0.8038], ["La", 0.8029, 0.5375, 0.6458], ["O", 0.019, 0.1367, 0.6987], ["O", 0.9355, 0.1551, 0.5897], ["O", 0.5199, 0.7129, 0.7584], ["O", 0.1132, 0.6219, 0.9845], ["O", 0.5061, 0.8125, 0.8498], ["La", 0.979, 0.4938, 0.9195], ["O", 0.4012, 0.7102, 0.9508], ["O", 0.2631, 0.0285, 0.6944], ["O", 0.654, 0.3295, 0.6541], ["O", 0.1773, 0.1432, 0.5731], ["O", 0.02, 0.8037, 0.8549], ["La", 0.6011, 0.3103, 0.8015], ["La", 0.1379, 0.6393, 0.5379], ["O", 0.1593, 0.6868, 0.6105], ["O", 0.3796, 0.9709, 0.7831], ["O", 0.7113, 0.2225, 0.4865], ["O", 0.934, 0.3136, 0.6554], ["O", 0.9085, 0.988, 0.7512], ["La", 0.7244, 0.1832, 0.9098], ["Hf", 0.7975, 0.7942, 0.5655], ["O", 0.5867, 0.4979, 0.58], ["O", 0.3815, 0.3906, 0.4493], ["O", 0.4525, 0.1759, 0.6526]]}, "definitions": "The barrier for holes is the channel's valence edge less the insulator's, and that for electrons is the insulator's conduction edge less the channel's. By our own rule, the glass's valence edge passes over one filled level for every 20 anions, which in oxides usually puts it 0.2 to 0.7 eV under the highest, and with nitrogen can put it further. Its conduction edge passes over up to as many empty levels that are spread over fewer than ten atoms.", "run_times": ["r²SCAN and HSE06 on the channel's crystal in our DFT code (8 atoms): 26 s on 16 vCPUs (Intel Xeon).", "melt, quench and vibrations of the glass with PET-MAD, 6 runs (99 atoms): 818 to 2,254 s each on 4 vCPUs (AMD EPYC, Intel Xeon).", "r²SCAN relaxation of the glass in our DFT code, 6 runs (99 atoms): 129 to 934 s each on 16 vCPUs (AMD EPYC, Intel Xeon).", "levels of the glass in our DFT code, once with HSE06 and twice with dielectric-dependent PBE0, 6 runs (99 atoms): 466 to 1,230 s each on 16 vCPUs (AMD EPYC, Intel Xeon).", "melt and quench of the insulator on the channel with PET-MAD, 10 runs (214 atoms): 467 to 1,202 s each on 16 vCPUs (AMD EPYC, Intel Xeon).", "r²SCAN relaxation of the stack in our DFT code, 10 runs (214 atoms): 199 to 460 s each on 16 vCPUs (AMD EPYC, Intel Xeon)."]}